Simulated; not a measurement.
{"formula": "Sr2InTaO6", "space_group": "P2_1/c", "property": "electronic permittivity and Born charges", "method": {"name": "HSE06 perturbation theory, with the ions held, on the structure from r²SCAN", "program": "dft", "known_error": "In our tests of HSE06 on 19 crystals without moments, the electronic permittivity was typically 2% from the measured one, and at worst 35% too low."}, "notes": ["Those differ slightly, which adds to the error of any difference between the runs, and can by itself fail a check.", "The indices and the reflectance, at normal incidence, hold well below the gap and above the vibrations, and the polarisability is by Clausius and Mossotti's relation. A single permittivity is a mean over directions, and the single index and the reflectance follow from the mean electronic permittivity. The principal indices are listed lowest first, and the birefringence is their spread.", "Tensors have x along a and y in the plane of a and b, and a Born tensor is that of the atom at its site's listed position, with a row for each direction of the field. An element's sites are numbered in the structure's order.", "The structure's stability wasn't tested in HSE06.", "The values leave out spin–orbit coupling.", "The remaining notes are on the crystal's structure and ground state.", "In a wide-gap oxide of Ti, V, Nb, Ta, Mo or W, the gap in r²SCAN is typically 0 to 15% below the measured edge of absorption, by our tests."], "caution": "Some of these results are doubtful; see the notes after them.", "values": {"electronic_permittivity": 3.93, "refractive_index": 1.98, "principal_refractive_indices": [1.978, 1.98, 1.986], "birefringence": 0.008, "reflectance_below_the_gap": 0.108, "electronic_polarisability_Å3_per_formula_unit": 15.8, "electronic_permittivity_tensor": [[3.94, 0, -0.01], [0, 3.92, 0], [-0.01, 0, 3.92]], "born_charges_e": [{"site": "Sr", "mean": 2.51, "tensor": [[2.56, -0.11, -0.05], [-0.12, 2.49, 0.03], [0.04, 0.06, 2.48]]}, {"site": "In", "mean": 3.93, "tensor": [[3.92, -0.2, 0.31], [0.17, 3.94, 0.03], [-0.26, 0.07, 3.93]]}, {"site": "Ta", "mean": 6.47, "tensor": [[6.49, -0.22, -0.31], [0.1, 6.44, -0.08], [0.19, -0.09, 6.48]]}, {"site": "O1", "mean": -2.57, "tensor": [[-1.95, -0.02, -0.3], [-0.07, -1.77, 0.09], [-0.35, 0.11, -3.99]]}, {"site": "O2", "mean": -2.57, "tensor": [[-3.13, 1.04, 0.17], [1.09, -2.73, -0.14], [0.17, -0.09, -1.84]]}, {"site": "O3", "mean": -2.57, "tensor": [[-2.69, -1.07, 0.18], [-1.07, -3.18, 0.26], [0.17, 0.22, -1.85]]}]}, "structure": {"cell": {"a": 5.735, "b": 5.766, "c": 9.933, "beta": 125.19}, "sites": [["Sr", "4e", 0.2555, 0.0292, 0.7496], ["In", "2a", 0, 0, 0], ["Ta", "2d", 0.5, 0, 0.5], ["O", "4e", 0.1913, 0.0158, 0.2606], ["O", "4e", 0.2623, 0.7064, 0.0352], ["O", "4e", 0.3327, 0.2264, 0.0375]], "relaxed_in": "r²SCAN", "starting_structure": "a measured one from the Crystallography Open Database"}, "ground_state": {"method": "r²SCAN", "program": "dft", "energy_above_hull_meV_per_atom": 0, "magnetic_order": "none"}, "notes_on_the_results": {"notes": ["The field's k-mesh was a little too coarse. So HSE06's response is corrected by two thirds of the change that r²SCAN shows from that mesh to a converged one, since HSE06's electronic permittivity changed by about that share in our tests. Uncorrected, the mean electronic permittivity is 3.87."]}, "run_times": {"this_property": ["HSE06 single point (20 atoms, 8 k-points): 12 s on 16 vCPUs (AMD EPYC).", "HSE06 DFPT permittivity and Born charges with their ground state (20 atoms, 8 k-points): 5.8 min on 16 vCPUs (AMD EPYC).", "r²SCAN DFPT permittivity and Born charges with their ground state (20 atoms, 8 k-points): 2.0 min on 4 vCPUs (AMD EPYC).", "r²SCAN DFPT permittivity and Born charges with their ground state (20 atoms, 36 k-points, further k-points of its own for the field's response): 23 s on 16 vCPUs (AMD EPYC).", "Together these used 1.8 vCPU-hours."]}}